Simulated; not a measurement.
{"formula": "CaPdPb", "space_group": "P-62m", "property": "electron–phonon coupling and superconductivity", "method": {"name": "Harmonic phonons and their coupling to the electrons by linear response in PBEsol, with spin–orbit coupling, and then the isotropic Eliashberg equations, with an assumed μ* of 0.13, the conventional value (arXiv:cond-mat/9604124), which we take at the phonons' root mean square energy", "program": "dft", "known_error": "In our tests on 11 heavy superconductors it gave 0.4 to 3.4 times the measured transition temperatures, and typically 0.8 times."}, "notes": ["The mesh of phonons stands for a supercell 11 Å wide. The electrons' smearing of 0.4 eV, with which the phonons were calculated, can hide a weak charge-density wave. For the sums over the Fermi surface, the phonons and their coupling were interpolated onto a much denser mesh.", "With an eighth of the points on the mesh for the Fermi surface, λ comes out within 1%. The full mesh's density of states is within 3% of the converged one. The phonons' own mesh wasn't refined. At q = (0, 0, 0.5) and q = (0.5, 0, 0.5) in the reciprocal axes of the cell that is given, where a distortion would double the primitive cell, the phonons are merely interpolated, so an instability there could be missed.", "A transition temperature of zero means that none was found down to 0.1 K.", "It's in PBEsol since we don't run r²SCAN's linear response with spin–orbit coupling.", "The remaining notes are on the crystal's structure and ground state.", "A real form can lie above another if it is made at high pressure or temperature. DFT can also misrank two forms, as r²SCAN puts rutile above anatase, and hcp Co above bcc."], "caution": "Some of these results are doubtful; see the notes after them.", "structure": {"cell": {"a": 7.925, "c": 3.842}, "sites": [["Ca", "3f", 0.3977, 0, 0], ["Pd", "1a", 0, 0, 0], ["Pd", "2d", "1/3", "2/3", 0.5], ["Pb", "3g", 0.7283, 0, 0.5]], "relaxed_in": "r²SCAN", "starting_structure": "a measured one from the Crystallography Open Database"}, "values": {"electron_phonon_coupling_lambda": 0.32, "lambda_by_the_element_that_moves": {"Ca": 0.06, "Pd": 0.11, "Pb": 0.15}, "three_lowest_branches_share_of_lambda_percent": 32, "most_strongly_coupled_share_of_the_zone_that_gives_half_of_lambda_percent": 43, "superconducting_temperature_K": 0.0, "superconducting_temperature_at_other_mu_star_K": {"0.10": 0, "0.16": 0}, "superconducting_temperature_anisotropic_K": 0.0, "sommerfeld_coefficient_with_phonon_enhancement_mJ_per_K2_per_mol_of_formula_units": 3.6, "states_of_both_spins_at_fermi_level_per_eV_per_atom": 0.39, "plasma_energy_eV": 3.1, "root_mean_square_fermi_speed_1e6_m_per_s": 0.46, "coupling_weighted_logarithmic_mean_phonon_energy_meV": 8.7, "coupling_weighted_root_mean_square_phonon_energy_meV": 12, "lambda_times_mean_square_phonon_energy_meV2": 45, "phonon_energy_below_which_half_of_lambda_lies_meV": 8.8, "highest_phonon_energy_meV": 25}, "ground_state": {"method": "r²SCAN", "program": "dft", "energy_above_hull_meV_per_atom": 6, "magnetic_order": "none"}, "notes_on_the_results": {"notes": ["The values aren't for the structure given, but for the one to which it relaxes again in PBEsol without spin–orbit coupling, where its volume is 2.7% smaller.", "The density of states is averaged over much less than 0.1 eV, and a mean over that range differs from it.", "The remaining notes are on the crystal's structure and ground state.", "The crystal lies 6 meV per atom above another structure of this formula, one from the Materials Project in space group Pnma."]}, "run_times": {"this_property": ["PBEsol single point, 2 runs (9 atoms): 11 s (54 k-points) and 19 s (637 k-points) on 4 vCPUs (Intel Xeon).", "PBEsol relaxation (9 atoms, 250 k-points, 4 steps): 21 s on 4 vCPUs (Intel Xeon).", "PBEsol relaxation (9 atoms, 637 k-points, 6 steps): 24 s on 16 vCPUs (Intel Xeon).", "PBEsol+SOC DFPT electron–phonon coupling with its ground state, Boltzmann resistivity and Eliashberg equations (9 atoms, 324 k-points, 12-point q-mesh, 6,144-point fine k- and q-mesh): 33 min on 60 vCPUs (Intel Xeon).", "Together these used 33 vCPU-hours."]}}